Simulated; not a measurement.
{"title": "NH₃(g) + CH₃* → NH₂* + CH₄(g), at a surface Ga atom on otherwise H-covered GaN(0001), with one Mg atom in the nearest like top site that isn't bonded to the site", "sort": "exchange with a surface group", "process": "epitaxy on GaN from the vapour, or its doping, pretreatment or contamination", "equation": "NH₃(g) + CH₃* → NH₂* + CH₄(g)", "surface": "H-covered GaN(0001), with one Mg atom in the nearest like top site that isn't bonded to the site: the face that ends in Ga. Three top atoms in four bear H, except at the reacting site. The site is two neighbouring top atoms (Ga and Ga), of which the first bears CH₃ and the second H. The step takes place at the first of those two atoms. In the equation, * marks a group on the surface.", "molecules": ["ammonia"], "series": [{"series": "exchange with a surface group, as a guest atom changes (reaction: NH₃(g) + CH₃* → NH₂* + CH₄(g); crystal: GaN; face: (0001); cover of the other sites: H; other atom's group: H; at a surface Ga atom, with one top atom in four uncovered)", "what_changes": "a guest atom", "here": "with one Mg atom in the nearest like top site that isn't bonded to the site"}], "method": {"slab": "The slab has 8 atomic layers, and was built at the bulk's r²SCAN+rVV10 lattice constants. Its lowest two layers are held, as is the underside's ending of H on three dangling bonds in four and BF₃ on the fourth. The top's reconstruction and cover were chosen, and weren't tested against others. For this record DFT relaxed all but the 45 held atoms of the slab's 129 (Ga₄₇MgB₃CH₂₀N₄₈F₉), in a periodic cell of 11.01 by 11.01 Å at 120° (1.05 nm²) that is 27.5 Å high.", "dft": "Plane-wave PAW DFT in our DFT code, with a cutoff of 570 eV (around which the plane waves fade out), a 2×2 mesh of k-points shifted from Γ by 0.5 and 0.5 of a step, Gaussian smearing of 0.02 eV and a dipole correction. Each gas is one molecule in a box, at the same cutoff. Structures were converged on r²SCAN+rVV10's own forces, to 0.03 eV/Å unless a doubt says otherwise, by our optimiser, in which a learned potential only chooses the next point. Each energy is then a single point with a search for lower electronic states, magnetic ones included. The values in HSE06-D3(BJ), rev-vdW-DF2 and RPBE are such single points on r²SCAN+rVV10's structures, and not those methods' own minima or saddles. RPBE has no dispersion term, so can put a state that dispersion binds, as it does a large adsorbed molecule, far too high.", "search": "Paths were searched with the potential PET-MAD (PET-MAD-S 1.6, learned from r²SCAN without spin), with D3(BJ) added. From 1 choice of reacting atoms it relaxed 95 poses with the bonds half made, tried to climb from 1 of them to saddles, and drove the bonds from 10 other starts, and found 10 paths, repeats included. One of the lowest paths was then tried in DFT. Each saddle has a negative curvature in DFT, and was followed down on both sides. A lower path, or another reaction altogether, may exist. Any barrier between the gas and the path's start wasn't searched for in DFT.", "zero_point_terms": "They are harmonic, from the vibrations of 15 atoms at and around the reacting bonds, with all the others held. Each is for r²SCAN+rVV10's own states, and needn't suit a method whose value is between others.", "warnings": "The optimiser's points go through the program's interface for dynamics, which can warn of a trajectory's energy whenever the search jumps to an unrelated structure. A real change of electronic state at a given structure shows against its single point, and is then listed as a doubt."}, "known_errors": ["This sort of step hasn't been checked against measurements. Where 17 of our saddles' energies from the gas were set against experiments, mostly for small molecules on silicon and metals, r²SCAN+rVV10 was off by 0.38 eV on average (70% of their mean size), and too low in 16. On the same structures the error was 0.30 eV (55%) in rev-vdW-DF2, 0.28 eV (51%) in RPBE.", "In 94 random steps of this kind, a second search with two to four times the tries found a path more than 0.1 eV lower, or one with no barrier, in 6, where barriers averaged 1.0 eV. Six slower ones hadn't ended, and neither search can find a mechanism that wasn't among its routes.", "On our structures, mostly of non-metals, VASP's single points repeated 133 of r²SCAN+rVV10's barriers to 0.008 eV on average (1% of their mean size), and 159 reaction energies to 0.012 eV (1%). A finer k-mesh moved such values by under 0.01 eV on average (under 1%), and by 0.17 eV at most.", "Energies are electronic ones, extrapolated to no smearing, with no zero-point, thermal or entropy terms and no spin–orbit coupling. They hold for this slab and coverage, and the slab's size wasn't varied for this case."], "doubts": ["Some of these results are doubtful; see the notes after them."], "reacting_bonds": {"site_and_mechanism": "the molecule's H atom bonds to the surface group's C atom, and the rest of the molecule stays on the surface", "bonds_to_form": ["H131–C126"], "bonds_to_break": ["N130–H131", "Ga6–C126"], "pairs_that_the_search_drew_together": ["N130–Ga6"]}, "outcome": "One saddle was found on the path.", "values": [{"quantity": "barrier, with further reactions", "definition": "The energy of the saddle less that of the path's start. It isn't that of the equation as written, since other bonds have changed too (in the saddle, H119–H124 formed; in the path's start, H119–H124 formed).", "eV": {"r²SCAN+rVV10": 1.45, "HSE06-D3(BJ)": 1.53, "rev-vdW-DF2": 1.4, "RPBE": 1.43}, "agreement": "The slab's 3 methods with dispersion span 0.13 eV, or 9% of r²SCAN+rVV10's value.", "zero_point_term_to_add_eV": {"r²SCAN+rVV10": -0.17}}, {"quantity": "saddle's energy from the gas, with further reactions", "definition": "The energy of the saddle less that of the reactants apart. It's negative where the saddle lies below the gas's level. It isn't that of the equation as written, since other bonds have changed too (in the saddle, H119–H124 formed; in the surface before the step, H118–H119 formed).", "eV": {"r²SCAN+rVV10": -0.29, "HSE06-D3(BJ)": -0.21, "rev-vdW-DF2": -0.12, "RPBE": 0.49}, "agreement": "The slab's 3 methods with dispersion agree on the sign, and span 0.17 eV, or 59% of r²SCAN+rVV10's value. RPBE, without dispersion, has the opposite sign to r²SCAN+rVV10.", "zero_point_term_to_add_eV": {"r²SCAN+rVV10": -0.04}}, {"quantity": "reverse barrier, with further reactions", "definition": "The energy of the saddle less that of the path's end. It isn't that of the equation as written, since other bonds have changed too (in the saddle, H119–H124 formed; in the path's end, H119–H124 formed).", "eV": {"r²SCAN+rVV10": 0.48, "HSE06-D3(BJ)": 0.49, "rev-vdW-DF2": 0.53, "RPBE": 0.7}, "agreement": "The slab's 3 methods with dispersion span 0.05 eV, or 10% of r²SCAN+rVV10's value.", "zero_point_term_to_add_eV": {"r²SCAN+rVV10": -0.11}}, {"quantity": "adsorption energy, with further reactions", "definition": "The energy of the adsorbed complex less that of the reactants apart. It's negative where the gas binds. The value includes a change of the surface's own, in which H118–H119 parted. Only places near the reacting sites were searched. It isn't that of the equation as written, since other bonds have changed too (in the surface before the step, H118–H119 formed).", "eV": {"r²SCAN+rVV10": -0.69, "HSE06-D3(BJ)": -0.6, "rev-vdW-DF2": -0.44, "RPBE": 0.27}, "agreement": "The slab's 3 methods with dispersion agree on the sign, and span 0.25 eV, or 36% of r²SCAN+rVV10's value. RPBE, without dispersion, has the opposite sign to r²SCAN+rVV10.", "zero_point_term_to_add_eV": {"r²SCAN+rVV10": 0.01}}, {"quantity": "reaction energy, with further reactions", "definition": "The energy of the products apart less that of the reactants apart. It's negative where the step releases energy. The surface after was relaxed from this path's end, and may not be in its lowest form. It isn't that of the equation as written, since other bonds have changed too (in the surface after the step, H119–H124 formed; in the surface before the step, H118–H119 formed).", "eV": {"r²SCAN+rVV10": -0.59, "HSE06-D3(BJ)": -0.48, "rev-vdW-DF2": -0.57, "RPBE": -0.59}, "agreement": "The slab's 3 methods with dispersion agree on the sign, and span 0.11 eV, or 19% of r²SCAN+rVV10's value. RPBE, without dispersion, has the same sign as r²SCAN+rVV10.", "zero_point_term_to_add_eV": {"r²SCAN+rVV10": 0.01}}, {"quantity": "reaction energy before anything leaves, with further reactions", "definition": "The energy of the path's end less that of the reactants apart. It isn't that of the equation as written, since other bonds have changed too (in the path's end, H119–H124 formed; in the surface before the step, H118–H119 formed).", "eV": {"r²SCAN+rVV10": -0.77, "HSE06-D3(BJ)": -0.7, "rev-vdW-DF2": -0.64, "RPBE": -0.2}, "agreement": "The slab's 3 methods with dispersion agree on the sign, and span 0.13 eV, or 17% of r²SCAN+rVV10's value. RPBE, without dispersion, has the same sign as r²SCAN+rVV10.", "zero_point_term_to_add_eV": {"r²SCAN+rVV10": 0.07}}, {"quantity": "desorption energy of what leaves, with further reactions", "definition": "The energy of the products apart less that of the path's end. It includes the surface's relaxation afterwards, and no barrier to it was searched for. It isn't that of the equation as written, since other bonds have changed too (in the surface after the step, H119–H124 formed; in the path's end, H119–H124 formed).", "eV": {"r²SCAN+rVV10": 0.18, "HSE06-D3(BJ)": 0.22, "rev-vdW-DF2": 0.07, "RPBE": -0.39}, "agreement": "The slab's 3 methods with dispersion agree on the sign, and span 0.15 eV, or 83% of r²SCAN+rVV10's value. RPBE, without dispersion, has the opposite sign to r²SCAN+rVV10.", "zero_point_term_to_add_eV": {"r²SCAN+rVV10": -0.07}}], "notes": ["No rate is given, since the barrier or the vibrations that were calculated don't support one."], "states": {"about": "All of these are r²SCAN+rVV10's, unless a key names another method. An atom's number is its place in the cell, and a bonded neighbour is any atom within about 1.3 times the sum of the covalent radii, which at a saddle can be a mere contact. Energies count from the surface before the step, with any arriving gas far away. An imaginary wavenumber is from DFT's curvature along a direction that the optimiser's model gave, so its size is a lower limit. Stiff vibrations are the harmonic ones above 1300 cm⁻¹, of the atoms around the reacting bonds alone. Atoms' moments are Hirshfeld's. A slab's gap and edges are those of the whole thin slab at its k-points, surface states and underside included, so they aren't the material's own. Those points omit Γ, so they can overstate even the slab's gap, and serve only to compare states. Where a molecule has no bound empty level, its LUMO is a state of its box. The dipole is the whole cell's, and is positive where its positive end is on top.", "in_order": [{"state": "the surface before the step", "is": "a minimum", "lengths_Å": {"Ga6–C126": 1.97}, "stiff_vibrations_per_cm": [1444, 1463, 1926, 3023, 3098, 3108, 4217], "bonded_neighbours_Å": {"Ga6": "N16 1.96, N17 1.96, N20 2.00, C126 1.97", "C126": "H129 1.09, H127 1.09, H128 1.09, Ga6 1.97"}, "bader_charges_e": {"Ga6": 1.55, "C126": -0.43}, "moments_muB": {"cell": 1.0, "Ga2": 0.55}, "gap_eV": {"r²SCAN+rVV10": 1.27, "HSE06-D3(BJ)": 1.78}, "band_edges_from_the_vacuum_eV": {"r²SCAN+rVV10": {"highest_filled": -4.78, "lowest_empty": -3.5}, "HSE06-D3(BJ)": {"highest_filled": -4.98, "lowest_empty": -3.19}}, "dipole_e_Å": 1.0}, {"state": "the arriving gas", "is": "a molecule of NH₃", "lengths_Å": {"N130–H131": 1.01}, "stiff_vibrations_per_cm": [1670, 1670, 3475, 3593, 3595], "bonded_neighbours_Å": {"N130": "H133 1.01, H131 1.01, H132 1.01", "H131": "N130 1.01"}, "bader_charges_e": {"N130": -1.05, "H131": 0.35}, "homo_lumo_gap_eV": {"r²SCAN+rVV10": 6.24, "HSE06-D3(BJ)": 6.76}}, {"state": "the adsorbed complex", "is": "a minimum off the path, the lowest that was found with the gas whole, which may lie at another site", "energy_eV": -0.69, "lengths_Å": {"N130–H131": 1.02, "N130–Ga1": 2.05, "H133–Ga1": 2.57}, "bonded_neighbours_Å": {"Ga1": "N16 1.90, N13 1.92, N23 1.92, N130 2.05", "N130": "H132 1.02, H131 1.02, H133 1.02, Ga1 2.05", "H131": "N130 1.02", "H133": "N130 1.02"}, "bader_charges_e": {"Ga1": 1.68, "N130": -1.17, "H131": 0.44, "H133": 0.44, "sum over the atoms from the gas": 0.12}, "moments_muB": {"cell": 1.0, "H119": 0.51, "N16": 0.2}, "gap_eV": {"r²SCAN+rVV10": 0.92, "HSE06-D3(BJ)": 1.64}, "dipole_e_Å": 1.25, "other_bonds_since_the_reactants": "Ga1–N130 and Ga2–H118 formed, and H118–H119 parted"}, {"state": "the path's start", "is": "a minimum", "energy_eV": -1.74, "lengths_Å": {"H131–C126": 2.52, "N130–H131": 1.02, "Ga6–C126": 1.99, "N130–Ga6": 3.78}, "bonded_neighbours_Å": {"Ga6": "N16 1.94, N17 1.96, N20 1.99, C126 1.99", "C126": "H127 1.09, H128 1.09, H129 1.09, Ga6 1.99", "N130": "H131 1.02, H132 1.02, H133 1.02, Ga1 2.06", "H131": "N130 1.02"}, "bader_charges_e": {"Ga6": 1.56, "C126": -0.42, "N130": -1.18, "H131": 0.43, "sum over the atoms from the gas": 0.1}, "moments_muB": {"cell": 1.0, "Ga12": 0.53}, "gap_eV": {"r²SCAN+rVV10": 1.39, "HSE06-D3(BJ)": 1.87}, "dipole_e_Å": 1.4, "other_bonds_since_the_reactants": "Ga1–N130, Ga2–H118 and H119–H124 formed, and Ga12–H124 and H118–H119 parted"}, {"state": "the saddle", "is": "a saddle", "energy_eV": -0.29, "lengths_Å": {"H131–C126": 1.29, "N130–H131": 1.51, "Ga6–C126": 2.26, "N130–Ga6": 3.33}, "angles_deg": {"N130–H131–C126": 162, "Ga6–C126–H131": 73}, "imaginary_wavenumber_per_cm": 978, "bonded_neighbours_Å": {"Ga6": "N16 1.88, N17 1.91, N20 1.95, C126 2.26", "C126": "H129 1.09, H128 1.09, H127 1.10, H131 1.29, Ga6 2.26", "N130": "H132 1.02, H133 1.02, Ga1 1.93", "H131": "C126 1.29"}, "bader_charges_e": {"Ga6": 1.64, "C126": -0.44, "N130": -1.26, "H131": 0.35}, "moments_muB": {"cell": 1.0, "Ga12": 0.54}, "gap_eV": {"r²SCAN+rVV10": 1.33, "HSE06-D3(BJ)": 1.83}, "dipole_e_Å": 1.3, "other_bonds_since_the_reactants": "Ga1–N130, Ga2–H118 and H119–H124 formed, and Ga12–H124 and H118–H119 parted"}, {"state": "the path's end", "is": "a minimum", "energy_eV": -0.77, "lengths_Å": {"H131–C126": 1.1, "N130–H131": 2.63, "Ga6–C126": 3.01, "N130–Ga6": 3.82}, "bonded_neighbours_Å": {"Ga6": "N16 1.85, N17 1.87, N20 1.90", "C126": "H128 1.09, H129 1.09, H127 1.09, H131 1.10", "N130": "H133 1.02, H132 1.02, Ga1 1.89", "H131": "C126 1.10"}, "bader_charges_e": {"Ga6": 1.6, "C126": -0.01, "N130": -1.3, "H131": -0.04}, "moments_muB": {"cell": 1.0, "Ga12": 0.54}, "gap_eV": {"r²SCAN+rVV10": 1.19, "HSE06-D3(BJ)": 1.71}, "dipole_e_Å": 1.15, "other_bonds_since_the_reactants": "Ga1–N130, Ga2–H118, Mg4–H124 and H119–H124 formed, and Ga12–H124 and H118–H119 parted"}, {"state": "the surface after the step", "is": "a minimum", "lengths_Å": {"N130–Ga6": 3.6}, "stiff_vibrations_per_cm": [1569, 1915, 3430, 3510, 4290], "bonded_neighbours_Å": {"Ga6": "N16 1.83, N17 1.86, N20 1.88", "N130": "H132 1.02, H133 1.02, Ga1 1.96, Mg4 2.33"}, "bader_charges_e": {"Ga6": 1.58, "N130": -1.36}, "moments_muB": {"cell": 1.0, "Ga12": 0.53}, "gap_eV": {"r²SCAN+rVV10": 1.13, "HSE06-D3(BJ)": 1.65}, "band_edges_from_the_vacuum_eV": {"r²SCAN+rVV10": {"highest_filled": -4.33, "lowest_empty": -3.21}, "HSE06-D3(BJ)": {"highest_filled": -4.51, "lowest_empty": -2.87}}, "dipole_e_Å": 1.13, "other_bonds_since_the_reactants": "Ga1–N130, Ga2–H118, Mg4–N130 and H119–H124 formed, and Ga12–H124 and H118–H119 parted"}, {"state": "the leaving gas", "is": "a molecule of CH₄", "lengths_Å": {"H131–C126": 1.09}, "bonded_neighbours_Å": {"C126": "H131 1.09, H129 1.09, H127 1.09, H128 1.09", "H131": "C126 1.09"}, "bader_charges_e": {"C126": 0.02, "H131": -0.01}, "homo_lumo_gap_eV": {"r²SCAN+rVV10": 9.73, "HSE06-D3(BJ)": 10.18}}]}, "structures": {"about": "Positions in Å of the reacting groups and the atoms that hold them, with the vacuum along +z. The slab is periodic in its plane, so two bonded atoms may be printed a cell apart. The minima and saddles are r²SCAN+rVV10's.", "the path's start": "Ga1 3.63 -0.01 16.28; Ga6 3.63 3.18 16.51; N16 4.50 1.60 15.79; N17 1.81 3.18 15.77; N20 4.60 4.75 15.76; C126 3.66 3.28 18.50; H127 3.68 4.32 18.82; H128 2.76 2.83 18.93; H129 4.55 2.81 18.94; N130 3.51 -0.14 18.33; H131 3.50 0.78 18.78; H132 4.28 -0.69 18.71; H133 2.63 -0.61 18.57", "the saddle": "Ga1 3.63 0.00 16.39; Ga6 3.63 3.13 16.33; N16 4.52 1.59 15.74; N17 1.80 3.18 15.77; N20 4.59 4.74 15.79; C126 3.61 3.17 18.59; H127 3.42 4.19 18.22; H128 2.78 3.02 19.28; H129 4.55 3.25 19.14; N130 3.60 0.42 18.26; H131 3.61 1.93 18.23; H132 4.38 0.02 18.79; H133 2.75 0.11 18.73", "the path's end": "Ga1 3.66 -0.02 16.45; Ga6 3.63 3.18 16.07; N16 4.51 1.59 15.74; N17 1.78 3.19 15.76; N20 4.61 4.77 15.76; C126 3.63 3.56 19.05; H127 3.37 4.45 18.48; H128 2.75 3.22 19.59; H129 4.45 3.81 19.73; N130 4.01 0.10 18.30; H131 3.98 2.73 18.42; H132 4.19 -0.81 18.71; H133 3.25 0.50 18.85"}, "notes_on_the_results": {"doubts": ["As relaxed, the surface differs from the surface as it was built and described: it has lost 1 Ga–H bond.", "As the surface before the step was relaxed, H118–H119 formed, and Ga2–H118 parted, so it may differ from its description.", "On the surface after the step, a further molecule has come loose.", "By the adsorbed complex, Ga2–H118 formed too. The equation doesn't show that, and the energies include it.", "By the path's start, H119–H124 formed too. The equation doesn't show that, and the energies include it.", "The barrier counts from the path's start, in which a bond has already changed, and which lies 1.05 eV below the whole adsorbed gas."]}, "run_times": ["relaxations with the learned potential PET-MAD and D3(BJ) (129 atoms): 54 s on 8 vCPUs (AMD EPYC).", "search for the step's paths with the learned potential PET-MAD and D3(BJ), 2 runs (133 atoms): 939 to 1,109 s each on 16 vCPUs (AMD EPYC).", "r²SCAN+rVV10 relaxation in our DFT code, with the learned potential PET-MAD choosing the steps, 3 runs (128 to 133 atoms): 821 to 3,555 s each on 16 vCPUs (AMD EPYC, Intel Xeon).", "r²SCAN+rVV10 single point in our DFT code, with a search for lower electronic states, 6 runs (128 to 133 atoms): 310 to 696 s each on 16 vCPUs (AMD EPYC, Intel Xeon).", "r²SCAN+rVV10 relaxation of a molecule in our DFT code, with the learned potential PET-MAD choosing the steps, 2 runs (4 to 5 atoms): 22 to 31 s each on 8 vCPUs (AMD EPYC).", "r²SCAN+rVV10 single point of a molecule in our DFT code, with a search for lower electronic states, 2 runs (4 to 5 atoms): 16 to 35 s each on 8 vCPUs (AMD EPYC).", "r²SCAN+rVV10 search for saddles and their ends in our DFT code, with the learned potential PET-MAD choosing the steps (133 atoms): 4,750 s on 16 vCPUs (AMD EPYC).", "rev-vdW-DF2 single point of a molecule in our DFT code, with a search for lower electronic states, 2 runs (4 to 5 atoms): 11 to 25 s each on 8 vCPUs (AMD EPYC).", "RPBE single point of a molecule in our DFT code, with a search for lower electronic states, 2 runs (4 to 5 atoms): 7 to 13 s each on 8 vCPUs (AMD EPYC).", "HSE06-D3(BJ) single point of a molecule in our DFT code, with a search for lower electronic states, 2 runs (4 to 5 atoms): 12 to 28 s each on 8 vCPUs (AMD EPYC).", "rev-vdW-DF2 single point in our DFT code, with a search for lower electronic states, 2 runs (129 to 133 atoms): 163 to 375 s each on 16 vCPUs (AMD EPYC).", "RPBE single point in our DFT code, with a search for lower electronic states, 2 runs (129 to 133 atoms): 130 to 229 s each on 16 vCPUs (AMD EPYC).", "HSE06-D3(BJ) single point in our DFT code, with a search for lower electronic states, 2 runs (129 to 133 atoms): 24 to 25 s each on one H200.", "rev-vdW-DF2 single points on 4 structures in our DFT code, with a search for lower electronic states (133 atoms): 1,626 s on 16 vCPUs (AMD EPYC).", "RPBE single points on 4 structures in our DFT code, with a search for lower electronic states (133 atoms): 1,008 s on 16 vCPUs (AMD EPYC).", "HSE06-D3(BJ) single points on 4 structures in our DFT code, with a search for lower electronic states (133 atoms): 96 s on one H200.", "r²SCAN+rVV10 force constants by finite differences in our DFT code, 6 runs (128 to 133 atoms): 2,123 to 5,122 s each on 16 vCPUs (AMD EPYC, Intel Xeon).", "r²SCAN+rVV10 force constants by finite differences in our DFT code, 2 runs (4 to 5 atoms): 49 to 112 s each on 8 vCPUs (AMD EPYC)."]}